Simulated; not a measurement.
{"formula": "EuMg2OsH8", "space_group": "P-3m1", "property": "effective masses", "method": {"name": "r²SCAN without spin–orbit coupling or phonons, as the bare bands' conductivity masses, averaged over each edge's carriers at 300 K", "program": "The DFT code and BoltzTraP2 26.3.1", "known_error": "We have no test on magnets, whose masses depend strongly on the functional."}, "notes": ["A carrier's mass is the harmonic mean over directions.", "The distance to the next band is the least at one k-point, among the states within 0.1 eV of the edge.", "A density-of-states mass is that of one band with both spins which would hold as many carriers.", "The moments are held in their order, which a real crystal may have lost at 300 K. Another order, even of nearly the same energy, can halve or double a heavy mass.", "r²SCAN puts europium's filled 4f states too high, so the holes here may be theirs where a real crystal's aren't.", "The remaining notes are on the crystal's structure and ground state.", "r²SCAN can make the volume of a compound of divalent Eu 5% too small.", "r²SCAN puts europium's filled 4f states too high, so the real gap may be much wider than r²SCAN's.", "With spin–orbit coupling a gap in r²SCAN is usually too narrow, so it needn't be nearer the real one than the gap without.", "r²SCAN can choose the wrong magnetic order, or give one to a crystal that really has none."], "caution": "Some of these results are doubtful; see the notes after them.", "values": {"electron_mass_mₑ": 0.69, "electron_masses_by_direction_mₑ": {"in the ab plane": 0.69, "along c": 0.7}, "electron_density_of_states_mass_mₑ": 0.93, "effective_density_of_conduction_states_at_300_K_per_cm3": 2.3e+19, "conduction_bottom_at": "M", "distance_to_the_next_conduction_band_of_its_spin_eV": 1.21, "distance_to_the_conduction_bottom_of_the_other_spin_eV": 0.25, "hole_mass_mₑ": 2.5, "hole_masses_by_direction_mₑ": {"in the ab plane": 1.7, "along c": 46}, "hole_density_of_states_mass_mₑ": 1.7, "effective_density_of_valence_states_at_300_K_per_cm3": 5.7e+19, "valence_top_at": "A", "distance_to_the_next_valence_band_of_its_spin_eV": 0.12, "distance_to_the_valence_top_of_the_other_spin_eV": 2.85}, "structure": {"cell": {"a": 4.608, "c": 6.58}, "sites": [["Eu", "1a", 0, 0, 0], ["Mg", "2d", "1/3", "2/3", 0.3689], ["Os", "1b", 0, 0, 0.5], ["H", "2d", "1/3", "2/3", 0.0779], ["H", "6i", 0.1678, 0.8322, 0.6574]], "relaxed_in": "r²SCAN", "starting_structure": "a calculated one from the Alexandria database"}, "ground_state": {"method": "r²SCAN", "program": "dft", "energy_above_hull_meV_per_atom": 0, "magnetic_order": "ferromagnetic"}, "notes_on_the_results": {"notes": ["Spin–orbit coupling, which is left out, takes much of r²SCAN's gap, so the real masses may be far from these, and even several times lighter.", "The gap of these bands, 0.35 eV, is well under HSE06's, 2.11, so their edges may be other states than the real ones, or have other shapes."]}, "run_times": {"this_property": ["r²SCAN single point with band energies, 5 runs (12 atoms, 384 k-points, spin-polarised): from 7 s (bands at 181 k-points) to 11 s (bands at 320 k-points) on 16 vCPUs, summing to 45 s.", "BoltzTraP2, band interpolation and Boltzmann transport (12 atoms, 9 bands, 395 irreducible k-points): 10 s on 4 vCPUs (AMD EPYC).", "Together these used 13 vCPU-minutes."]}}